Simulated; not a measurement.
{"formula": "Bi3InSe6", "space_group": "R3m", "property": "Raman spectrum", "method": {"name": "harmonic modes at Γ, from force constants by displacements in r²SCAN+rVV10, and Born charges and Raman tensors by perturbation theory in r²SCAN, with Placzek's formula for a powder's areas at 532 nm and 300 K, off resonance", "program": "The DFT code, with our own scripts for the modes, their symmetries and their areas", "known_error": "In our tests on 40 insulators, half of 110 measured Raman lines were met within 1.4%, and nine in ten within 7%; the line of largest area was the one that is measured strongest in 8 of 10 crystals (whose spectra we took from memory), and no efficiency was set against a measured one."}, "notes": ["Strongest means of largest area. Widths aren't calculated, and a narrow line may stand taller.", "Only a few kinds of bond are examined in naming a mode's motion, so it may also stretch others.", "Polar modes are given at their transverse frequencies, with only the Raman area that is scattered within about 15 cm⁻¹ of those. Their longitudinal and oblique waves scatter at other frequencies, and are left out of the lines, the total and the shares.", "The vibrations are calculated without spin–orbit coupling, which can shift them with such heavy atoms.", "Stability away from Γ wasn't calculated.", "The remaining notes are on the crystal's structure and ground state.", "The ground state's two gaps alone don't show whether spin–orbit coupling has inverted the bands.", "Without spin–orbit coupling, the gap in r²SCAN+rVV10 of a compound of Pb, Bi or Po can be far wider than the real one, as it is in PbTe and Bi₂Te₃.", "With spin–orbit coupling a gap in r²SCAN+rVV10 is usually too narrow, unless the bands are inverted, so it needn't be nearer the real one than the gap without."], "caution": "Some of these results are doubtful; see the notes after them.", "values": {"lines_allowed_by_symmetry": 18, "strongest_line_cm-1": 78, "strongest_line_percent_of_area": 25, "strongest_line_efficiency_1e-9_per_cm_per_sr": 25000, "total_efficiency_1e-9_per_cm_per_sr": 100000, "lines": [{"frequency_cm-1": 16, "symmetry": "E", "area_percent_of_strongest": null, "kinetic_energy_and_motion": "Bi 57%, Se 33%"}, {"frequency_cm-1": 27, "symmetry": "A1", "area_percent_of_strongest": null, "kinetic_energy_and_motion": "Bi 51%, Se 38%"}, {"frequency_cm-1": 35, "symmetry": "E", "area_percent_of_strongest": null, "kinetic_energy_and_motion": "In 38%, Se 37%, Bi 25%"}, {"frequency_cm-1": 40, "symmetry": "E", "area_percent_of_strongest": null, "kinetic_energy_and_motion": "Bi 78%, Se 18%"}, {"frequency_cm-1": 69, "symmetry": "E", "area_percent_of_strongest": 14, "kinetic_energy_and_motion": "Se 70%, Bi 29%; stretches Bi–Se"}, {"frequency_cm-1": 70, "symmetry": "A1", "area_percent_of_strongest": 13, "kinetic_energy_and_motion": "Bi 60%, Se 35%"}, {"frequency_cm-1": 78, "symmetry": "A1", "area_percent_of_strongest": 100, "kinetic_energy_and_motion": "Se 41%, Bi 35%, In 23%"}, {"frequency_cm-1": 87, "symmetry": "E", "area_percent_of_strongest": 4, "kinetic_energy_and_motion": "Se 72%, Bi 28%; stretches Bi–Se"}, {"frequency_cm-1": 135, "symmetry": "E", "area_percent_of_strongest": 52, "kinetic_energy_and_motion": "Se 84%, Bi 16%; stretches Bi–Se"}, {"frequency_cm-1": 137, "symmetry": "E", "area_percent_of_strongest": 17, "kinetic_energy_and_motion": "Se 95%; stretches Bi–Se"}, {"frequency_cm-1": 140, "symmetry": "E", "area_percent_of_strongest": 39, "kinetic_energy_and_motion": "Se 91%; stretches Bi–Se"}, {"frequency_cm-1": 151, "symmetry": "A1", "area_percent_of_strongest": 5, "kinetic_energy_and_motion": "Se 89%; stretches Bi–Se"}, {"frequency_cm-1": 161, "symmetry": "E", "area_percent_of_strongest": 7, "kinetic_energy_and_motion": "Se 61%, In 38%; stretches In–Se"}, {"frequency_cm-1": 162, "symmetry": "A1", "area_percent_of_strongest": 3, "kinetic_energy_and_motion": "Se 99%; stretches Bi–Se"}, {"frequency_cm-1": 176, "symmetry": "A1", "area_percent_of_strongest": 9, "kinetic_energy_and_motion": "Se 71%, Bi 21%; stretches Bi–Se"}, {"frequency_cm-1": 186, "symmetry": "A1", "area_percent_of_strongest": 43, "kinetic_energy_and_motion": "Se 67%, Bi 33%; stretches Bi–Se"}, {"frequency_cm-1": 188, "symmetry": "A1", "area_percent_of_strongest": 57, "kinetic_energy_and_motion": "Se 67%, Bi 32%; stretches Bi–Se"}, {"frequency_cm-1": 191, "symmetry": "A1", "area_percent_of_strongest": 36, "kinetic_energy_and_motion": "Se 55%, In 36%; stretches In–Se"}], "optical_modes_by_where_symmetry_allows_them": {"Raman and infrared": "9A1 + 9E"}, "mean_electronic_permittivity": 13.88}, "structure": {"cell": {"a": 4.096, "c": 58.049}, "sites": [["Bi", "3a", 0, 0, 0], ["Bi", "3a", 0, 0, 0.1028], ["Bi", "3a", 0, 0, 0.5035], ["In", "3a", 0, 0, 0.6023], ["Se", "3a", 0, 0, 0.1972], ["Se", "3a", 0, 0, 0.2994], ["Se", "3a", 0, 0, 0.4089], ["Se", "3a", 0, 0, 0.6936], ["Se", "3a", 0, 0, 0.803], ["Se", "3a", 0, 0, 0.9136]], "relaxed_in": "r²SCAN+rVV10", "starting_structure": "a calculated one from the Materials Project"}, "ground_state": {"method": "r²SCAN+rVV10", "program": "dft", "energy_above_hull_meV_per_atom": 4, "magnetic_order": "none"}, "notes_on_the_results": {"notes": ["Its lines under 50 cm⁻¹ aren't counted among the strongest, in the shares or in the efficiencies. They lie close to the laser's own line, and their areas go nearly as the inverse square of an unsure frequency. As calculated, and in percent of the strongest line above 50 cm⁻¹, those areas are 2 at 16, 10 at 27, 2 at 35 and 27 at 40 cm⁻¹.", "In the vibration at 78 cm⁻¹, with the largest move of an atom taken as 0.1 Å, the first-order changes of length include +0.01 to +0.03 Å for In–Se (2.69 to 2.95 Å long, and changing most at 2.95) and 0.00 to +0.06 Å for Bi–Se (2.84 to 3.08 Å long, and changing most at 3.08).", "For the three strongest lines above 50 cm⁻¹, the sites with at least 15% of the kinetic energy are: Bi1 (24%), In (23%) and Se6 (22%) in the A1 line at 78 cm⁻¹; Se1 (36%), Se3 (31%), Bi3 (17%) and Bi2 (15%) in the A1 line at 188 cm⁻¹; Se3 (45%) and Se1 (27%) in the E line at 135 cm⁻¹. An element's sites are numbered in the structure's order.", "With a least direct gap of only 0.78 eV in r²SCAN+rVV10, the Raman strengths are rough, and in our test a gap of 1.2 eV gave ZnO the wrong strongest line. They grow fast as a gap narrows, so any error in the gap shows in them, and a laser of 2.33 eV that is near the real gap, or above it, gives other strengths, by resonance.", "The lowest frequency is too near zero to tell whether the crystal would distort, since for such a vibration a real one under 20 cm⁻¹ can't be told from an imaginary one."]}, "run_times": {"this_property": ["r²SCAN+rVV10 finite-difference Γ-point phonons with their ground state (10 atoms, 169 k-points): 2.1 min on 16 vCPUs (AMD EPYC).", "r²SCAN DFPT permittivity and Born charges with their ground state (10 atoms, 169 k-points, further k-points of its own for the field's response): 1.9 min on 16 vCPUs (AMD EPYC).", "r²SCAN DFPT Raman tensors and χ⁽²⁾ with their ground state (10 atoms, 49 k-points, 784-point k-mesh for the density and further k-points of its own for the field's response): 46 min on 16 vCPUs (AMD EPYC).", "Together these used 13 vCPU-hours."]}}